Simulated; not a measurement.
{"series": "Permittivity and gap: Ruddlesden–Popper Sr₄Ti₃O₁₀ with 1 M for Ti in 2 formula units, stress-free", "what_changes": "M", "about": "These values are gathered from the members' own records, and the series may have further members that aren't given here. A pair of members is compared in the methods that have both. The methods disagree on it if two put it in opposite orders, each by more than any stated margin, and it's otherwise too close to tell if one is within that margin. Signs are counted likewise. A percentage is null where the mean size is within the margin. Agreement between methods doesn't show that they're right.", "quantities": [{"quantity": "1000 over the mean static permittivity", "methods_and_checks": ["DFT in VASP at 0 K, in small ordered cells, from structures that the learned potential PET-MAD proposed. Each functional has its own relaxations. A ferroelectric cell's permittivity is that of one frozen domain. So a dopant or strain that makes it more polar can lower it here, and yet raise it at room temperature, by bringing the Curie point nearer. No such permittivity has a check against measurements. Of the checks against measurements that bear on such cells, r²SCAN+rVV10 passed 2 and missed 3, as the members' records say. It missed the check of changes with doping and alloying. A doped cell is one arrangement in one shape of cell, either of which can decide the sign of a change."], "members": [{"member": "Hf", "r²SCAN+rVV10": 8.3, "PBEsol": 6.0, "LDA": 10.7}, {"member": "Sn", "r²SCAN+rVV10": 10.9, "PBEsol": 8.8, "LDA": 13.7}, {"member": "Zr", "r²SCAN+rVV10": 7.5, "PBEsol": 5.2, "LDA": 9.9}], "agreement": {"margin": 0.3, "all methods": {"on_each_member's_sign": {"agree": 3, "disagree": 0}, "on_each_pair's_order": {"agree": 3, "disagree": 0}}, "PBEsol against r²SCAN+rVV10": {"on_each_member's_sign": {"agree": 3, "disagree": 0}, "on_each_pair's_order": {"agree": 3, "disagree": 0}, "mean_difference": -2.23, "mean_absolute_difference_as_percent_of_the_mean_size": 25.1, "mean_absolute_difference_in_changes_between_members_as_percent_of_their_mean_size": 5.9}, "LDA against r²SCAN+rVV10": {"on_each_member's_sign": {"agree": 3, "disagree": 0}, "on_each_pair's_order": {"agree": 3, "disagree": 0}, "mean_difference": 2.53, "mean_absolute_difference_as_percent_of_the_mean_size": 28.5, "mean_absolute_difference_in_changes_between_members_as_percent_of_their_mean_size": 11.8}}}, {"quantity": "the permittivity between fields of ±1 MV/cm along the most polarisable axis", "methods_and_checks": ["DFT in VASP at 0 K, in small ordered cells, from structures that the learned potential PET-MAD proposed. Each functional has its own relaxations. Of the checks against measurements that bear on such cells, r²SCAN+rVV10 passed none and missed 1, as the members' records say. A doped cell is one arrangement in one shape of cell, either of which can decide the sign of a change."], "members": [{"member": "Hf", "r²SCAN+rVV10": 112.0, "PBEsol": 132.0, "LDA": 102.0}, {"member": "Sn", "r²SCAN+rVV10": 94.7, "PBEsol": 110.0, "LDA": 83.7}, {"member": "Zr", "r²SCAN+rVV10": 119.0, "PBEsol": 140.0, "LDA": 108.0}], "agreement": {"margin": 3.2, "all methods": {"on_each_member's_sign": {"agree": 3, "disagree": 0}, "on_each_pair's_order": {"agree": 3, "disagree": 0}}, "PBEsol against r²SCAN+rVV10": {"on_each_member's_sign": {"agree": 3, "disagree": 0}, "on_each_pair's_order": {"agree": 3, "disagree": 0}, "mean_difference": 18.8, "mean_absolute_difference_as_percent_of_the_mean_size": 17.3, "mean_absolute_difference_in_changes_between_members_as_percent_of_their_mean_size": 23.5}, "LDA against r²SCAN+rVV10": {"on_each_member's_sign": {"agree": 3, "disagree": 0}, "on_each_pair's_order": {"agree": 3, "disagree": 0}, "mean_difference": -10.7, "mean_absolute_difference_as_percent_of_the_mean_size": 9.8, "mean_absolute_difference_in_changes_between_members_as_percent_of_their_mean_size": 4.1}}}, {"quantity": "the gap, in eV", "methods_and_checks": ["DFT in VASP at 0 K, in small ordered cells, from structures that the learned potential PET-MAD proposed. Each functional has its own relaxations, but for the hybrids and any G₀W₀, which are on the r²SCAN+rVV10 structures. Of the checks against measurements that bear on such cells, HSE06 passed 1 and missed none, as the members' records say. A doped cell is one arrangement in one shape of cell, either of which can decide the sign of a change."], "members": [{"member": "Hf", "r²SCAN+rVV10": 2.34, "PBEsol": 1.92, "LDA": 1.92, "HSE06": 3.46, "dielectric-dependent hybrid": 3.6}, {"member": "Sn", "r²SCAN+rVV10": 2.35, "PBEsol": 1.94, "LDA": 1.94, "HSE06": 3.49, "dielectric-dependent hybrid": 3.66}, {"member": "Zr", "r²SCAN+rVV10": 2.33, "PBEsol": 1.92, "LDA": 1.92, "HSE06": 3.46, "dielectric-dependent hybrid": 3.59}], "agreement": {"margin": 0.02, "all methods": {"on_each_member's_sign": {"agree": 3, "disagree": 0}, "on_each_pair's_order": {"agree": 0, "disagree": 0, "too_close_to_tell": 3}}, "PBEsol against r²SCAN+rVV10": {"on_each_member's_sign": {"agree": 3, "disagree": 0}, "on_each_pair's_order": {"agree": 0, "disagree": 0, "too_close_to_tell": 3}, "mean_difference": -0.413, "mean_absolute_difference_as_percent_of_the_mean_size": 17.7, "mean_absolute_difference_in_changes_between_members_as_percent_of_their_mean_size": null}, "LDA against r²SCAN+rVV10": {"on_each_member's_sign": {"agree": 3, "disagree": 0}, "on_each_pair's_order": {"agree": 0, "disagree": 0, "too_close_to_tell": 3}, "mean_difference": -0.413, "mean_absolute_difference_as_percent_of_the_mean_size": 17.7, "mean_absolute_difference_in_changes_between_members_as_percent_of_their_mean_size": null}, "HSE06 against r²SCAN+rVV10": {"on_each_member's_sign": {"agree": 3, "disagree": 0}, "on_each_pair's_order": {"agree": 0, "disagree": 0, "too_close_to_tell": 3}, "mean_difference": 1.13, "mean_absolute_difference_as_percent_of_the_mean_size": 48.3, "mean_absolute_difference_in_changes_between_members_as_percent_of_their_mean_size": null}, "dielectric-dependent hybrid against r²SCAN+rVV10": {"on_each_member's_sign": {"agree": 3, "disagree": 0}, "on_each_pair's_order": {"agree": 0, "disagree": 0, "too_close_to_tell": 3}, "mean_difference": 1.28, "mean_absolute_difference_as_percent_of_the_mean_size": 54.6, "mean_absolute_difference_in_changes_between_members_as_percent_of_their_mean_size": null}}}]}